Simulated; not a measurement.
{"formula": "CuPd5Te8", "space_group": "F-43m", "property": "orbital make-up of the electronic states", "method": {"name": "r²SCAN+rVV10, with Löwdin's projections of the states", "program": "our DFT code", "known_error": "In our tests on 61 crystals, our DFT code and VASP agreed within 0.05 eV on a centre and 1 point on a share nine times in ten, but another choice of orbitals often changes a share by 10 to 60% of itself, and typically moves a centre by 0.1 eV, or by 0.3 for an early metal's d and 0.7 for a metal's p."}, "notes": ["Our DFT code projects the states on free atoms' orbitals, made orthogonal by Löwdin's method, and our own script averages over energy, so counts and shares are approximate.", "A shell's centre is the mean energy of the middle 80% of its filled states, over all its element's atoms, and its marks are the means around their 10% and 90% points. Its count includes its share of the bonds, so a formally empty shell has one too.", "Energies are from the Fermi level, and states are counted down to −12 eV, or −17 for Te 5s and Te 5p. A shell may have gaps between its marks, so its centre is a mean and needn't be a level. Weight in a distant band can pull a mark far out, and the centre too.", "Densities of states are of both spins, and are converged to about 5%, except beside narrow peaks and in dips. Those at the Fermi level are averaged over about 0.1 eV, so beside a steep edge they take in its tail.", "The rest of the states lies in shells that aren't named, such as most elements' outer s, or in no orbital, as between the atoms. Most metals' empty p shells aren't projected on, so their neighbours' counts and shares take in part of that weight.", "These states are calculated without spin–orbit coupling, which would split Te 5p."], "structure": {"cell": {"a": 11.161}, "sites": [["Cu", "4a", 0, 0, 0], ["Pd", "4c", 0.25, 0.25, 0.25], ["Pd", "16e", 0.6253, 0.6253, 0.6253], ["Te", "16e", 0.3847, 0.3847, 0.3847], ["Te", "16e", 0.868, 0.868, 0.868]], "relaxed_in": "r²SCAN+rVV10", "starting_structure": "a calculated one from the Alexandria database"}, "values": {"filled_shells": {"Cu 3d": {"electrons_per_atom": 9.7, "centre_eV": -3.02, "lower_mark_eV": -4.2, "upper_mark_eV": -2.0}, "Pd 4d": {"electrons_per_atom": 9.2, "centre_eV": -3.79, "lower_mark_eV": -5.4, "upper_mark_eV": -2.1}, "Te 5s": {"electrons_per_atom": 1.8, "centre_eV": -11.85, "lower_mark_eV": -12.7, "upper_mark_eV": -7.2}, "Te 5p": {"electrons_per_atom": 4.2, "centre_eV": -3.52, "lower_mark_eV": -5.8, "upper_mark_eV": -0.8}}, "states_at_the_fermi_level_per_eV_per_atom": 0.6, "mean_states_per_eV_per_atom_in_ranges_from_the_fermi_level": {"−1.5 to 0 eV": 0.45, "−0.3 to 0 eV": 0.54, "0 to 0.3 eV": 0.56, "0 to 1.5 eV": 0.6}, "shares_at_the_fermi_level_percent": {"Te 5p": 62, "Pd 4d": 26, "Te 5s": 5, "Cu 3d": 2, "the rest": 6}, "states_at_the_fermi_level_per_eV_per_atom_of_its_element": {"Cu 3d": 0.21, "Pd 4d": 0.43, "Te 5s": 0.052, "Te 5p": 0.65}}, "ground_state": {"method": "r²SCAN+rVV10", "program": "our DFT code", "energy_above_hull_meV_per_atom": 47, "magnetic_order": "none"}, "notes_on_the_results": {"notes": ["Within 1.5 eV of the Fermi level the density of states, per eV and atom and averaged over about 0.1 eV, is highest (0.70) at +0.90 eV. Within 1.5 eV of the Fermi level it is lowest (0.26) at −0.85 eV."]}, "run_times": {"this_property": ["Our DFT code, r²SCAN+rVV10 single point with density of states (14 atoms, 6×6×6 k-mesh, 10×10×10 k-mesh for the density of states): 48 s on 16 vCPUs (Intel Xeon)."]}}